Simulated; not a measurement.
{"formula": "Y2Se3", "space_group": "C2/c", "property": "refractive index and optical absorption", "method": {"name": "r²SCAN+rVV10 by independent particles, moved to HSE06's gap, without excitons, local fields, phonons or spin–orbit coupling", "program": "dft", "known_error": "In our tests on 54 crystals with direct gaps over 1.2 eV, it missed the refractive index measured below the gap by 3% on average, while Abbe numbers were about a quarter too high, and absorption near the edge was often only half the measured."}, "notes": ["The onsets share the error of HSE06's gap. In our tests on 150 semiconductors to which it gave 1 to 4 eV, HSE06 missed the measured gap by 0.3 eV on average, and was up to about 1 eV too narrow in ionic ones.", "Coordinates of k are in the reciprocal axes of the conventional cell.", "The remaining notes are on the crystal's structure and ground state.", "The gap in r²SCAN+rVV10 is typically 20 to 30% too narrow, by our tests."], "caution": "The crystal's structure or ground state is in some doubt; see the notes after the results.", "values": {"refractive_index_at_long_wavelengths": 2.55, "electronic_permittivity": 6.51, "refractive_index_at_589_nm": 2.81, "refractive_index_at_589_nm_by_polarisation": {"along b": 2.78, "at 6° from a": 2.81, "nearly perpendicular to the ab plane": 2.84}, "birefringence_at_long_wavelengths": 0.037, "birefringence_at_589_nm": 0.057, "abbe_number": null, "onset_of_direct_absorption_at_1_per_μm_eV": 2.49, "onset_above_band_gap_eV": 0.42, "onset_of_direct_absorption_at_10_per_μm_eV": 3.03, "direct_absorption_at_589_nm_per_μm": 0, "efficiency_of_an_ideal_solar_cell_0.5_μm_thick_by_direct_absorption_percent": 10.7}, "structure": {"cell": {"a": 7.128, "b": 12.077, "c": 7.018, "beta": 109.61}, "sites": [["Y", "4e", 0, 0.2429, 0.25], ["Y", "4e", 0, 0.5864, 0.25], ["Se", "4c", 0.25, 0.25, 0], ["Se", "8f", 0.2352, 0.4133, 0.4979]], "relaxed_in": "r²SCAN+rVV10", "starting_structure": "a calculated one from the Alexandria database"}, "ground_state": {"method": "r²SCAN+rVV10", "program": "dft", "energy_above_hull_meV_per_atom": 24, "magnetic_order": "none"}, "notes_on_the_results": {"notes": ["Every transition is moved up by 0.44 eV, which makes the least direct gap 2.13 eV, as in HSE06. The band gap in HSE06 is 2.07 eV, and without phonons nothing is absorbed between the two.", "The transition across r²SCAN+rVV10's least direct gap, at the zone-boundary point k = (0, 1, 0), is forbidden or nearly so: its Kane energy 2|p|²/m is under 0.01 eV. The first transition at that point whose mean Kane energy is 1 eV or more lies 0.78 eV higher.", "Direct absorption that is under 1 per μm, but can still matter in a thick piece, begins at the least direct gap of 2.13 eV.", "Some polarisation reaches 1 per μm at 2.34 eV, and at 2.75 eV all of them do, a spread of 0.41 eV. The first polarisation lies at 28° from a and the last at 36° from c, 78° apart.", "Up to 9 eV, the mean ε₂, smoothed by 0.1 eV, has peaks of 8.5 at 3.5 eV and 7.1 at 5.9 eV.", "The mean index rises by 0.2771 from 656 to 486 nm, for an Abbe number of 6.5, which doesn't count, since the crystal absorbs at or near those wavelengths.", "Sunlight (AM1.5G) offers 13.1 mA/cm² above the band gap of 2.07 eV, of which a film 500 nm thick on a mirror, with no reflection at its front, absorbs 6.7 by direct transitions. With only the radiative loss of a perfect absorber with that gap, a film's efficiency would be 10.7%.", "Spin–orbit coupling, which is left out, narrows the band gap by 0.13 eV, but hardly changes the least direct one.", "The remaining notes are on the crystal's structure and ground state.", "The crystal lies 24 meV per atom above another structure of this formula, one from the Materials Project in space group Fddd."]}, "run_times": {"this_property": ["HSE06 single point with band energies (10 atoms, 36 k-points, bands at 4 k-points): 22 s on 16 vCPUs (AMD EPYC).", "r²SCAN+rVV10 single point with independent-particle optics (10 atoms, 63 k-points, 141 bands, k·p interpolation between the k-points): 93 s on 4 vCPUs (AMD EPYC).", "r²SCAN+rVV10 single point with independent-particle optics (10 atoms, 63 k-points, 1 k-point for the optics, 39 empty bands): 30 s on 4 vCPUs (AMD EPYC).", "Together these used 14 vCPU-minutes."]}}